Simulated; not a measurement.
{"formula": "TlAg2PdBr8", "space_group": "P2/m", "property": "relaxed structure and formation energy", "method": {"name": "r²SCAN+rVV10", "program": "dft"}, "notes": ["A learned potential took the relaxation's first steps, and DFT finished it. No distortion of lower symmetry was looked for, except any that an order of spins or orbitals brings, so the crystal may be unstable against one.", "The values with spin–orbit coupling rest on a further run, with no atom moved and the spins started along c. All the others leave it out.", "The hull is built from a list of measured and predicted phases of these elements, in the same method. Most of those were relaxed by a learned potential and then loosely by DFT, which in a few left the potential's cell as it was.", "In our tests the cohesive energies of 22 transition metals missed by 0.4 eV per atom on average, and a compound carries its elements' errors in proportion.", "Without spin–orbit coupling, which lowers free atoms of Tl, Pb, Bi and Po, the cohesive energy is too high.", "The states at the Fermi level are averaged over about 0.1 eV.", "A label such as Br1 counts that element's sites, in the structure's order.", "Our list of phases has no other structure of this formula, so none was compared.", "Without a U, r²SCAN+rVV10 can turn an insulating oxide or halide with moments into a metal.", "r²SCAN+rVV10 can give a metal moments that are too large, or that the real one lacks, and can choose the wrong order."], "caution": "Some of these results are doubtful; see the notes after them.", "structure": {"cell": {"a": 6.243, "b": 8.084, "c": 6.532, "beta": 92.13}, "sites": [["Tl", "1a", 0, 0, 0], ["Ag", "2l", 0.5, 0.263, 0.5], ["Pd", "1b", 0, 0.5, 0], ["Br", "2m", 0.2645, 0, 0.3405], ["Br", "2n", 0.2472, 0.5, 0.3169], ["Br", "4o", 0.2307, 0.2688, 0.8387]], "relaxed_in": "r²SCAN+rVV10", "before_relaxation": {"source": "a calculated one from the Alexandria database", "space_group": "P2/m", "cell": {"a": 6.819, "b": 8.011, "c": 7.134, "beta": 95.82}, "sites": [["Tl", "1a", 0, 0, 0], ["Ag", "2l", 0.5, 0.2598, 0.5], ["Pd", "1b", 0, 0.5, 0], ["Br", "2m", 0.3071, 0, 0.3196], ["Br", "2n", 0.2965, 0.5, 0.313], ["Br", "4o", 0.1892, 0.2853, 0.8399]]}}, "values": {"formation_energy_eV_per_atom": -0.429, "energy_above_hull_meV_per_atom": 38, "cohesive_energy_eV_per_atom": 2.51, "band_gap_eV": 0.0, "states_at_fermi_level_per_eV_per_atom": 0.23, "unenhanced_sommerfeld_coefficient_mJ_per_K2_per_mol_of_atoms": 0.53, "density_g_per_cm3": 5.88, "volume_Å3_per_atom": 27.45, "magnetic_order": "ferromagnetic", "kind_of_order_is_decided_in_this_method": false, "net_moment_μB_per_formula_unit": 0.99, "formation_energy_with_spin_orbit_eV_per_atom": -0.421, "band_gap_with_spin_orbit_eV": 0.0, "states_at_fermi_level_with_spin_orbit_per_eV_per_atom": 0.23, "dimensions_of_bonding": 3, "is_polar": false, "nearest_neighbours_Å": {"Pd–Br": 2.54, "Tl–Br": 2.72, "Ag–Br": 2.73}, "neighbours": {"Tl": "6 Br (2 at 2.72 and 4 at 2.83 Å) [TlBr₆ octahedron, angles 80 to 100°]", "Ag": "6 Br (2 at 2.73, 2 at 2.77 and 2 at 2.83 Å) [AgBr₆ octahedron, angles 80 to 95°]", "Pd": "6 Br (2 at 2.54 and 4 at 2.61 Å) [PdBr₆ octahedron]", "Br1": "1 Tl at 2.72 Å and 2 Ag at 2.77 Å", "Br2": "1 Pd at 2.54 Å and 2 Ag at 2.73 Å", "Br3": "1 Pd at 2.61 Å, 1 Ag at 2.83 Å and 1 Tl at 2.83 Å"}, "shortest_distances_of_other_pairs_Å": {"Ag–Ag": 3.83}, "lowest_mixture_of_other_formulas": [{"formula": "Ag2PdBr6", "space_group": "R-3", "share_of_atoms": 0.542, "formation_energy_eV_per_atom": -0.377, "structure_is_from": "our own calculations"}, {"formula": "Tl2PdBr6", "space_group": "Fm-3m", "share_of_atoms": 0.208, "formation_energy_eV_per_atom": -0.652, "structure_is_from": "Alexandria"}, {"formula": "TlBr3", "space_group": "C2/m", "share_of_atoms": 0.148, "formation_energy_eV_per_atom": -0.577, "structure_is_by_analogy": true}, {"formula": "Ag5Br6", "space_group": "C2/m", "share_of_atoms": 0.102, "formation_energy_eV_per_atom": -0.418, "structure_is_from": "Alexandria"}], "energy_above_that_mixture_meV_per_atom": 38}, "notes_on_the_results": {"notes": ["Through its 6 Br, Tl shares edges with 2 Pd, and corners with 8 Ag. Through its 6 Br, Ag shares edges with 2 Ag, and corners with 4 Tl and 4 Pd. Through its 6 Br, Pd shares edges with 2 Tl, and corners with 8 Ag.", "The crystal's strongest bonds, judged by their lengths, formed layers before its relaxation, and now form a three-dimensional network. A bond that joins them, Ag–Br, has shortened from 3.38 to 2.83 Å.", "The formation energy is relative to hcp Tl, fcc Ag, fcc Pd (ferromagnetic in r²SCAN+rVV10, unlike the real metal; the moments lower that metal by about 10 meV per Pd atom) and solid Br₂.", "The magnetic order is undecided, since the lowest states are too close to rank with confidence."], "on_the_method": {"known_error": "On compounds with a large volume per atom in our tests, it missed measured formation enthalpies by 0.06 eV per atom and volumes by 1.7% on average. Its competing phases and elements may have used any of our builds. Put on one zero, their energies agreed within 0.13 meV per atom in nine of ten, but about one magnetic run in fifty ended in another state."}}, "run_times": {"relaxation_and_ground_state": ["The learned potential PET-MAD, first guess at the structure, which DFT may not use (12 atoms): 14 s on 4 vCPUs (Intel Xeon).", "r²SCAN+rVV10 single point, 2 runs (12 atoms): 18 s (90 k-points, light settings) and 32 s (36 k-points, spin-polarised) on 4 vCPUs (Intel Xeon).", "r²SCAN+rVV10 single point, 26 runs (spin-polarised): from 6 s (12 atoms, 96 k-points, light settings) to 49 s (48 atoms, 24 k-points, light settings) on 16 vCPUs, summing to 8.4 min.", "r²SCAN+rVV10 relaxation, 2 runs (spin-polarised): 82 s (12 atoms, 108 k-points, 11 steps) and 2.5 min (24 atoms, 75 k-points, 5 steps) on 16 vCPUs (Intel Xeon).", "r²SCAN+rVV10 single point with band energies, 3 runs (12 atoms, 288 k-points, spin-polarised): from 32 s (bands at 10 k-points) to 67 s (bands at 222 k-points) on 16 vCPUs (Intel Xeon), summing to 2.2 min.", "r²SCAN+rVV10 single point with density of states (12 atoms, 60 k-points, 480-point k-mesh for the density of states, spin-polarised): 17 s on 16 vCPUs (Intel Xeon).", "r²SCAN+rVV10+SOC single point with density of states (12 atoms, 60 k-points, 480-point k-mesh for the density of states): 89 s on 16 vCPUs (Intel Xeon).", "Together these used 4.4 vCPU-hours."]}}